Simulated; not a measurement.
{"formula": "CaYIrO6", "space_group": "P-31c", "property": "magnetic ordering temperature, exchange couplings and magnons", "method": {"name": "r²SCAN linear response, with a classical Monte Carlo", "program": "The DFT code and UppASD 6.0.2"}, "notes": ["These values belong to the calculated collinear order, which may well not be the real one, and another order would have others.", "The spins are turned slightly, with all the electrons free to relax, and the energy is mapped on E = −Σ J e·e over pairs of unit vectors, so a positive J favours parallel spins.", "The Curie–Weiss temperature is much rougher than an ordering temperature, and can have the wrong sign where couplings compete.", "A coupling's neighbours are the number of such pairs that an atom of its first site has, on average.", "The values leave out spin–orbit coupling.", "The remaining notes are on the crystal's structure and ground state.", "Without a U, r²SCAN can turn an insulating oxide or halide with moments into a metal.", "The magnetic orders were compared without spin–orbit coupling, which is strong on Ir, and can change which is lowest.", "r²SCAN can give a metal moments that are too large, or that the real one lacks, and can choose the wrong order."], "caution": "Some of these results are doubtful; see the notes after them.", "values": {"curie_temperature_K": 125, "mean_field_temperature_K": 183, "curie_weiss_temperature_K": 183, "model_keeps_the_order": true, "magnon_bandwidth_meV": 70, "spin_wave_stiffness_meV_Å2": 119, "exchange_stiffness_pJ_per_m": 0.77, "mean_spins_with_what_they_induce_μB": {"Ir": 2.0}, "chief_couplings": [{"pair": "Ir–Ir", "distance_Å": 5.51, "neighbours": 6, "J_meV": 3.41}, {"pair": "Ir–Ir", "distance_Å": 5.66, "neighbours": 6, "J_meV": 6.19}, {"pair": "Ir–Ir", "distance_Å": 7.9, "neighbours": 6, "J_meV": -0.31}, {"pair": "Ir–Ir", "distance_Å": 9.55, "neighbours": 6, "J_meV": -0.19}, {"pair": "Ir–Ir", "distance_Å": 9.63, "neighbours": 6, "J_meV": -0.27}, {"pair": "Ir–Ir", "distance_Å": 9.63, "neighbours": 6, "J_meV": -0.1}, {"pair": "Ir–Ir", "distance_Å": 10.87, "neighbours": 6, "J_meV": -0.41}, {"pair": "Ir–Ir", "distance_Å": 10.87, "neighbours": 6, "J_meV": -0.07}]}, "structure": {"cell": {"a": 5.511, "c": 9.372}, "sites": [["Ca", "2b", 0, 0, 0], ["Y", "2c", "1/3", "2/3", 0.25], ["Ir", "2d", "2/3", "1/3", 0.25], ["O", "12i", 0.0471, 0.383, 0.636]], "relaxed_in": "r²SCAN", "starting_structure": "a calculated one from the Alexandria database"}, "ground_state": {"method": "r²SCAN", "program": "dft", "energy_above_hull_meV_per_atom": 119, "magnetic_order": "ferromagnetic"}, "notes_on_the_results": {"notes": ["An oxide or a halide without a gap is often a false metal, whose couplings can be far from the real crystal's.", "In this calculation it is a metal. The moment on O (0.14 μB) counts as induced, and not as a spin. Induced moments are by Hirshfeld's partitioning.", "All of one atom's couplings add up to: Ir +47.3 meV. The model fades them out between 12 and 24 Å, and each sum is of the faded ones, though the chief couplings are given whole.", "In the model this order is stable against every small turn, so no spiral, canting or other order lies lower.", "The magnons are from linear spin-wave theory without anisotropy. Their stiffness is the geometric mean of three principal values that run from 96 to 180 meV Å². The higher magnons would be broadened by the electrons' spin flips.", "The response is on a k-mesh of 486 points, with a smearing of 0.1 eV.", "A metal's distant couplings converge slowly. In our test on 142 metals of up to 16 atoms, by the force theorem, a k-mesh 1.5 times as fine, with the couplings faded out by 36 Å, changed the mean-field temperature by a median 1%. It changed those stiffnesses and magnon speeds that we would give as values by a median 3%, and one in ten by over 14%, and it reversed the order's stability against small turns in 9 of the metals.", "The remaining notes are on the crystal's structure and ground state.", "The Ir ions lie on a symmetry axis and, by a rough count from the net moment, may have their d level partly filled. Uniform strains that split it led to no clearly lower state, but no run started from a Jahn–Teller distortion that alternates from ion to ion. So r²SCAN could have missed a gap that needs such a distortion, or an order of the orbitals or charges."]}, "run_times": {"this_property": ["r²SCAN single point (18 atoms, 75 k-points, spin-polarised, light settings): 10 s on 4 vCPUs (AMD EPYC).", "r²SCAN single point with exchange couplings (18 atoms, 486 k-points, spin-polarised): 8.1 min on 8 vCPUs (Intel Xeon).", "UppASD, classical Heisenberg Monte Carlo temperature scan with the model's ground state and spin waves (2 spins and 484 couplings per cell, supercells of some thousands of spins): 4.2 min on 2 vCPUs (AMD EPYC).", "Together these used 74 vCPU-minutes."]}}